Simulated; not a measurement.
{"formula": "SrRh2Sb", "space_group": "R-3m", "property": "relaxed structure and formation energy", "method": {"name": "r²SCAN", "program": "dft", "known_error": "On compounds other than oxides and halides in our tests, it missed measured formation enthalpies by 0.06 eV per atom and volumes by 1.6% on average. Its competing phases and elements may have used any of our builds. Put on one zero, their energies agreed within 0.13 meV per atom in nine of ten, but about one magnetic run in fifty ended in another state."}, "notes": ["A learned potential took the relaxation's first steps, and DFT finished it. No distortion of lower symmetry was looked for, except any that an order of spins or orbitals brings, so the crystal may be unstable against one.", "The values with spin–orbit coupling rest on a further run, with no atom moved. All the others leave it out.", "The hull is built from a list of measured and predicted phases of these elements, in the same method. Most of those were relaxed by a learned potential and then loosely by DFT, which in a few left the potential's cell as it was.", "In our tests the cohesive energies of 22 transition metals missed by 0.4 eV per atom on average, and a compound carries its elements' errors in proportion.", "The states at the Fermi level are averaged over about 0.1 eV.", "The formation energy is relative to fcc Sr (ferromagnetic in r²SCAN, unlike the real metal; the moments lower that metal by about 8 meV per Sr atom), fcc Rh and rhombohedral Sb.", "Our list of phases has no other structure of this formula, so none was compared."], "structure": {"cell": {"a": 4.497, "c": 15.854}, "sites": [["Sr", "3a", 0, 0, 0], ["Rh", "6c", 0, 0, 0.1954], ["Sb", "3b", 0, 0, 0.5]], "relaxed_in": "r²SCAN", "before_relaxation": {"source": "a calculated one from the Alexandria database", "space_group": "R-3m", "cell": {"a": 4.531, "c": 15.896}, "sites": [["Sr", "3a", 0, 0, 0], ["Rh", "6c", 0, 0, 0.1964], ["Sb", "3b", 0, 0, 0.5]]}}, "values": {"formation_energy_eV_per_atom": -0.603, "energy_above_hull_meV_per_atom": 53, "cohesive_energy_eV_per_atom": 4.41, "band_gap_eV": 0.0, "states_at_fermi_level_per_eV_per_atom": 0.5, "unenhanced_sommerfeld_coefficient_mJ_per_K2_per_mol_of_atoms": 1.18, "density_g_per_cm3": 7.45, "volume_Å3_per_atom": 23.14, "magnetic_order": "none", "formation_energy_with_spin_orbit_eV_per_atom": -0.599, "band_gap_with_spin_orbit_eV": 0.0, "states_at_fermi_level_with_spin_orbit_per_eV_per_atom": 0.51, "dimensions_of_bonding": 3, "is_polar": false, "nearest_neighbours_Å": {"Rh–Sb": 2.64, "Sr–Rh": 3.1}, "neighbours": {"Sr": "8 Rh (2 at 3.10 and 6 at 3.40 Å) and 6 Sb at 3.70 Å", "Rh": "3 Sb at 2.64 Å, 3 Rh at 2.75 Å and 4 Sr (1 at 3.10 and 3 at 3.40 Å)", "Sb": "6 Rh at 2.64 Å and 6 Sr at 3.70 Å [distorted icosahedron]"}, "lowest_mixture_of_other_formulas": [{"formula": "SrRhSb", "space_group": "P2_1/c", "share_of_atoms": 0.75, "formation_energy_eV_per_atom": -0.875, "structure_is_from": "Alexandria"}, {"formula": "Rh", "share_of_atoms": 0.25}], "energy_above_that_mixture_meV_per_atom": 53}, "notes_on_the_results": {"notes": ["No lower state came from starting with parallel spins."]}, "run_times": {"relaxation_and_ground_state": ["The learned potential PET-MAD, first guess at the structure, which DFT may not use (4 atoms): 11 s on 4 vCPUs (AMD EPYC).", "r²SCAN single point, 4 runs (4 atoms): from 8 s (108 k-points, spin-polarised) to 14 s (432 k-points, spin-polarised, light settings) on 4 vCPUs (Intel Xeon), summing to 42 s.", "r²SCAN relaxation (4 atoms, 448 k-points, 6 steps): 24 s on 4 vCPUs (Intel Xeon).", "r²SCAN relaxation (4 atoms, 2,560 k-points, 6 steps): 16 s on 16 vCPUs (Intel Xeon).", "r²SCAN single point with band energies (4 atoms, 675 k-points, bands at 264 k-points): 21 s on 4 vCPUs (Intel Xeon).", "r²SCAN single point with density of states (4 atoms, 1,600 k-points): 31 s on 4 vCPUs (Intel Xeon).", "r²SCAN+SOC single point with density of states (4 atoms, 1,600 k-points): 22 s on 16 vCPUs (Intel Xeon).", "Together these used 19 vCPU-minutes."]}}